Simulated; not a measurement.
{"formula": "Y2Fe3Al14", "space_group": "P6_3/mmc", "property": "electric field gradients and quadrupole couplings", "method": {"name": "r²SCAN", "program": "dft", "known_error": "In our tests on 74 crystals, none a known magnet or with a U, 83 quadrupole couplings lay typically 10% from the measured ones, but small ones can be far off, and in four salts with nearly degenerate d orbitals Fe's Mössbauer splittings were mostly 1.6 to 3 times too large."}, "notes": ["The gradients are for atoms at rest. Vzz is the tensor's principal value of largest size. A coupling is the size of eQVzz/h, for the isotope's tabulated quadrupole moment Q (Stone, IAEA, INDC(NDS)-0833, 2021). A site's number counts its element's sites in the structure's order.", "The gradients are those of the magnetic state, whose order, uneven filling of the orbitals or slight distortion can give a site a gradient or an asymmetry that the structure's symmetry forbids. Where it makes a site's atoms differ, the largest is given. An NQR line leaves out the hyperfine field of that order, which would split it.", "The remaining notes are on the crystal's structure and ground state.", "r²SCAN puts the magnetic metals Cr, Fe and Co too low in energy beside many of their compounds, so one that has been made can seem unstable, most of all where that element is among its competing phases."], "caution": "Some of these results are doubtful; see the notes after them.", "values": {"sites": {"Y1": {"Vzz_1e21_V_per_m2": 5.4, "asymmetry": 0.0}, "Y2": {"Vzz_1e21_V_per_m2": -1.97, "asymmetry": 0.01}, "Fe": {"Vzz_1e21_V_per_m2": -2.92, "asymmetry": 0.55}, "Al1": {"Vzz_1e21_V_per_m2": 0.33, "asymmetry": 0.03, "Vzz_axis": "along c (towards a neighbouring Al)", "isotope": "27Al", "quadrupole_coupling_size_MHz": 1.18, "highest_NQR_line_MHz": 0.355}, "Al2": {"Vzz_1e21_V_per_m2": 2.52, "asymmetry": 0.23, "Vzz_axis": "at right angles to c", "isotope": "27Al", "quadrupole_coupling_size_MHz": 8.93, "highest_NQR_line_MHz": 2.65}, "Al3": {"Vzz_1e21_V_per_m2": 2.25, "asymmetry": 0.97, "isotope": "27Al", "quadrupole_coupling_size_MHz": 7.96, "highest_NQR_line_MHz": 2.11}}}, "structure": {"cell": {"a": 8.87, "c": 8.727}, "sites": [["Y", "2b", 0, 0, 0.25], ["Y", "2c", "1/3", "2/3", 0.25], ["Fe", "6g", 0.5, 0, 0], ["Al", "4f", "1/3", "2/3", 0.5927], ["Al", "12j", 0.3727, 0.0326, 0.25], ["Al", "12k", 0.1734, 0.3468, 0.0209]], "relaxed_in": "r²SCAN", "starting_structure": "a calculated one from the Alexandria database"}, "ground_state": {"method": "r²SCAN", "program": "dft", "energy_above_hull_meV_per_atom": 7, "magnetic_order": "ferromagnetic", "kind_of_order_is_decided_in_this_method": false}, "notes_on_the_results": {"notes": ["By Löwdin's projections, Al1's p orbital along the axis of Vzz holds 0.75 electrons, and the two across it 0.75 each on average; Al2's p orbital along the axis of Vzz holds 0.68 electrons, and the two across it 0.79 each on average; Al3's p orbital along the axis of Vzz holds 0.67 electrons, and the two across it 0.80 each on average. These counts move charge from anions to cations, so they compare only between sites with like neighbours, and to about 0.03 electron. In our tests an imbalance of under 0.2 electron followed the gradient poorly.", "At Y1, Y2 and Fe, a coarser mesh of k-points may change the gradient by up to a quarter, or by 0.04 × 10²¹ V/m² where it is small.", "Where the asymmetry is near 1, Vzz's sign and axis say little.", "The remaining notes are on the crystal's structure and ground state.", "The magnetic order is undecided, since the lowest states are too close to rank with confidence. DFT often gives a metal weak moments that the real one lacks, so this one's may not be real."]}, "run_times": {"this_property": ["r²SCAN single point with electric field gradients, 2 runs (38 atoms, spin-polarised): 84 s (90 k-points) and 1.9 min (180 k-points) on 16 vCPUs (AMD EPYC).", "r²SCAN single point (38 atoms, 144 k-points, spin-polarised): 2.6 min on 16 vCPUs (AMD EPYC).", "Together these used 95 vCPU-minutes."]}}